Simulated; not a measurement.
{"formula": "AuS2O6F2", "space_group": "P-1", "property": "Mössbauer parameters", "of": {"nucleus": "197Au"}, "method": {"name": "r²SCAN+rVV10", "program": "dft", "known_error": "Those of linear gold(I) were 11 to 38% too small, and those of square-planar gold(III) up to 1.9 mm/s off, most of all where the measured one is near zero. These runs use the DFT code's usual PAW data, as the ground state did."}, "notes": ["The hyperfine field rests on the calculated magnetic order, leaves out its orbital and dipolar parts, which can be as large, and isn't given as a value. It has hardly been tested at this nucleus, and may be several times off.", "Spin–orbit coupling is left out, which can move the gradients at and beside Au. In our tests it moved some heavy elements' by next to nothing, and Bi's in Bi₂Se₃ by over half.", "The gradients are those of the magnetic state, whose order, uneven filling of the orbitals or slight distortion can give a site a gradient or an asymmetry that the structure's symmetry forbids.", "The line was fitted to shifts from −1.47 to +2.45 mm/s, so one outside that range may be further off.", "The remaining notes are on the crystal's structure and ground state.", "Without a U, the gap in r²SCAN+rVV10 of a compound with moments on an open d shell can be several times too narrow.", "r²SCAN+rVV10 can choose the wrong magnetic order, or give one to a crystal that really has none."], "caution": "The crystal's structure or ground state is in some doubt; see the notes after the results.", "values": {"sites": {"Au": {"isomer_shift_mm_per_s": null, "quadrupole_splitting_mm_per_s": -0.74, "Vzz_1e21_V_per_m2": -6.89, "asymmetry": 0.31, "Vzz_axis": "at 90° to its shortest bond (to O)", "contact_hyperfine_field_T": null}}}, "structure": {"cell": {"a": 4.863, "b": 5.053, "c": 6.986, "alpha": 91.05, "beta": 96.29, "gamma": 114}, "sites": [["Au", "1a", 0, 0, 0], ["S", "2i", 0.3306, 0.6906, 0.7497], ["O", "2i", 0.0537, 0.6778, 0.8229], ["O", "2i", 0.3677, 0.4255, 0.7577], ["O", "2i", 0.4033, 0.0407, 0.1828], ["F", "2i", 0.2728, 0.7379, 0.5319]], "relaxed_in": "r²SCAN+rVV10", "starting_structure": "a calculated one from the Alexandria database"}, "ground_state": {"method": "r²SCAN+rVV10", "program": "dft", "energy_above_hull_meV_per_atom": 34, "magnetic_order": "antiferromagnetic"}, "notes_on_the_results": {"notes": ["The parameters are for atoms at rest. Velocities are for the γ ray of 77.3 keV. The splitting has the sign of eQVzz, for the ground level's tabulated quadrupole moment Q of +547 mb (Stone, IAEA, INDC(NDS)-0833, 2021).", "At Au the isomer shift comes out as −4.99 mm/s.", "At Au the calculation gives a contact hyperfine field of size 145.8 T.", "By Löwdin's projections in the DFT code, Au's d orbitals hold 9.28 electrons, and dxy + dx²−y² − (dxz + dyz)/2 − dz² is −0.48, with z along the axis of Vzz. These counts move charge from anions to cations, so they compare only between sites with like neighbours, and to about 0.03 electron. A positive imbalance makes Vzz more positive, but uneven p orbitals, which aren't counted, often outweigh it.", "The isomer shift is against a source in Pt, from the density at the nucleus by a straight line that is fitted to the measured shifts of 12 sites. It misses those by nearly a fifth of their range, so the shift isn't given as a value.", "The remaining notes are on the crystal's structure and ground state.", "The crystal's relaxation began in space group P-3 with 11 atoms in the primitive cell, and didn't keep that symmetry.", "Against the structure on which the magnetic orders were first compared, the lowest one's relaxation strains the crystal by up to 9.7% and shifts atoms by up to 0.58 Å."]}, "run_times": {"this_property": ["r²SCAN+rVV10 single point with electric field gradients (22 atoms, 144 k-points, spin-polarised): 35 s on 16 vCPUs (Intel Xeon).", "r²SCAN+rVV10 single point (22 atoms, 144 k-points, spin-polarised): 69 s on 16 vCPUs (AMD EPYC).", "Together these used 28 vCPU-minutes."]}}